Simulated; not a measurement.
{"formula": "KAlSnS4", "space_group": "I-4", "property": "effective masses", "method": {"name": "r²SCAN+rVV10 without spin–orbit coupling or phonons, as the bare bands' conductivity masses, averaged over each edge's carriers at 300 K", "program": "The DFT code and BoltzTraP2 26.3.1", "known_error": "We have no test on bands as narrow as its holes', whose masses depend strongly on the functional, and whose real carriers often hop as small polarons, while in our tests the electrons' masses of 12 semiconductors were 8% off HSE06's."}, "notes": ["A carrier's mass is the harmonic mean over directions.", "The distance to the next band is the least at one k-point, among the states within 0.1 eV of the edge.", "Spin–orbit coupling splits a degenerate valence top, and can make the holes' density-of-states mass lighter.", "Coordinates of k are in the reciprocal axes of the conventional cell.", "The remaining notes are on the crystal's structure and ground state.", "The gap in r²SCAN+rVV10 is typically 20 to 30% too narrow, by our tests."], "structure": {"cell": {"a": 6.724, "c": 8.48}, "sites": [["K", "2a", 0, 0, 0], ["Al", "2c", 0, 0.5, 0.25], ["Sn", "2b", 0, 0, 0.5], ["S", "8g", 0.1783, 0.24, 0.3448]], "relaxed_in": "r²SCAN+rVV10", "starting_structure": "a calculated one from the Alexandria database"}, "values": {"electron_mass_mₑ": 0.88, "electron_masses_by_direction_mₑ": {"in the ab plane": 0.9, "along c": 0.86}, "electron_density_of_states_mass_mₑ": 0.86, "effective_density_of_conduction_states_at_300_K_per_cm3": 2e+19, "conduction_bottom_at": "Γ", "distance_to_the_next_conduction_band_eV": 1.5, "hole_mass_mₑ": 4.9, "hole_masses_by_direction_mₑ": {"in the ab plane": 5.4, "along c": 4.2}, "hole_density_of_states_mass_mₑ": 10, "effective_density_of_valence_states_at_300_K_per_cm3": 7.9e+20, "valence_top_at": "zone-boundary point k = (0, 0, 1)", "distance_to_the_next_valence_band_eV": 0.0}, "ground_state": {"method": "r²SCAN+rVV10", "program": "dft", "energy_above_hull_meV_per_atom": 71, "magnetic_order": "none"}, "notes_on_the_results": {"notes": ["Two bands meet at the valence top, to within 5 meV."]}, "run_times": {"this_property": ["r²SCAN+rVV10 single point with band energies, 3 runs (7 atoms, 4×4×4 k-mesh): from 10 s (bands at 1 k-point) to 16 s (bands at 46 k-points) on 4 vCPUs (Intel Xeon), summing to 37 s.", "r²SCAN+rVV10 single point with band energies, 4 runs (7 atoms, 4×4×4 k-mesh): from 7 s (bands at 288 k-points) to 14 s (bands at 266 k-points) on 16 vCPUs, summing to 40 s.", "BoltzTraP2, band interpolation and Boltzmann transport (7 atoms, 5 bands, 573 irreducible k-points): 20 s on 4 vCPUs (AMD EPYC).", "Together these used 14 vCPU-minutes."]}}